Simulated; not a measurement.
{"formula": "La2Ir12P7", "space_group": "P-6", "property": "electric field gradients and quadrupole couplings", "method": {"name": "r²SCAN", "program": "dft", "known_error": "These runs use's own PAW data, which differ from the ground state's."}, "notes": ["The gradients are for atoms at rest. Vzz is the tensor's principal value of largest size. A coupling is the size of eQVzz/h, for the isotope's tabulated quadrupole moment Q (Stone, IAEA, INDC(NDS)-0833, 2021). A site's number counts its element's sites in the structure's order.", "Spin–orbit coupling is left out, which can move the gradients at and beside Ir. In our tests it moved some heavy elements' by next to nothing, and Bi's in Bi₂Se₃ by over half."], "structure": {"cell": {"a": 9.682, "c": 3.955}, "sites": [["La", "1a", 0, 0, 0], ["La", "1d", "1/3", "2/3", 0.5], ["Ir", "3j", 0.1147, 0.3964, 0], ["Ir", "3j", 0.4013, 0.2278, 0], ["Ir", "3k", 0.0495, 0.7866, 0.5], ["Ir", "3k", 0.5111, 0.0556, 0.5], ["P", "1e", "2/3", "1/3", 0], ["P", "3j", 0.0731, 0.6182, 0], ["P", "3k", 0.266, 0.0478, 0.5]], "relaxed_in": "r²SCAN", "starting_structure": "a calculated one from the Alexandria database"}, "values": {"sites": {"La1": {"Vzz_1e21_V_per_m2": 0.9, "asymmetry": 0.0, "isotope": "139La", "quadrupole_coupling_size_MHz": 4.49, "highest_NQR_line_MHz": 0.963}, "La2": {"Vzz_1e21_V_per_m2": 2.81, "asymmetry": 0.0, "isotope": "139La", "quadrupole_coupling_size_MHz": 14.0, "highest_NQR_line_MHz": 3.0}, "Ir1": {"Vzz_1e21_V_per_m2": -5.62, "asymmetry": 0.72, "Vzz_axis": "at right angles to c (towards a neighbouring P)", "isotope": "191Ir", "quadrupole_coupling_size_MHz": 111, "highest_NQR_line_MHz": 60.0}, "Ir2": {"Vzz_1e21_V_per_m2": 7.99, "asymmetry": 0.41, "Vzz_axis": "along c", "isotope": "191Ir", "quadrupole_coupling_size_MHz": 158, "highest_NQR_line_MHz": 81.1}, "Ir3": {"Vzz_1e21_V_per_m2": -8.47, "asymmetry": 0.42, "Vzz_axis": "at right angles to c (towards a neighbouring P)", "isotope": "191Ir", "quadrupole_coupling_size_MHz": 167, "highest_NQR_line_MHz": 86.0}, "Ir4": {"Vzz_1e21_V_per_m2": -8.33, "asymmetry": 0.34, "Vzz_axis": "at right angles to c (towards a neighbouring P)", "isotope": "191Ir", "quadrupole_coupling_size_MHz": 164, "highest_NQR_line_MHz": 83.8}, "P1": {"Vzz_1e21_V_per_m2": 9.75, "asymmetry": 0.0}, "P2": {"Vzz_1e21_V_per_m2": -3.09, "asymmetry": 0.78}, "P3": {"Vzz_1e21_V_per_m2": 3.07, "asymmetry": 0.77}}}, "ground_state": {"method": "r²SCAN", "program": "dft", "energy_above_hull_meV_per_atom": 78, "magnetic_order": "none"}, "notes_on_the_results": {"notes": ["By Löwdin's projections in the DFT code, Ir2's d orbitals hold 8.07 electrons, and dxy + dx²−y² − (dxz + dyz)/2 − dz² is −0.08, with z along the axis of Vzz; Ir3's d orbitals hold 8.06 electrons, and dxy + dx²−y² − (dxz + dyz)/2 − dz² is +0.10, with z along the axis of Vzz; Ir4's d orbitals hold 8.09 electrons, and dxy + dx²−y² − (dxz + dyz)/2 − dz² is +0.13, with z along the axis of Vzz. These counts move charge from anions to cations, so they compare only between sites with like neighbours, and to about 0.03 electron. A positive imbalance makes Vzz more positive, but uneven p orbitals, which aren't counted, often outweigh it.", "The gradient at Ir1, Ir2, Ir3 and Ir4 is less sure than the known error says.", "At La1, La2, P1, P2 and P3, a coarser mesh of k-points may change the gradient by up to a quarter, or by 0.04 × 10²¹ V/m² where it is small."]}, "run_times": {"this_property": ["r²SCAN single point with electric field gradients (21 atoms, 784 k-points): 5.9 min on 4 vCPUs (Intel Xeon).", "r²SCAN single point with electric field gradients on a coarser k-mesh as a check (21 atoms, 325 k-points): 96 s on 4 vCPUs (Intel Xeon).", "r²SCAN single point (21 atoms, 325 k-points): 24 s on 16 vCPUs (Intel Xeon).", "Together these used 36 vCPU-minutes."]}}